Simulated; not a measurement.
{"material": "amorphous SiO₂/largely crystalline HfO₂ with an oxide layer of 75% Sr and 25% Lu", "family": "dipole layers between amorphous silica and largely crystalline hafnia", "design": {"dopant": "Sr", "codopant": "Lu", "share": 25}, "added_cations_1e14_per_cm2": {"Lu": 1.81, "Sr": 5.44}, "method": "Learned potentials made this structure. NEP89 quenched the two films, and PET-MAD relaxed them, and then, with every mass set to 25 u, melted the middle of the stack at 5000 K, held it at 3200 K for 4.5 ps, cooled it to 1400 K in 9 ps and then to 100 K, and relaxed it. r²SCAN at 500 eV (PAW, Γ point, dipole correction) then relaxed it for up to 12 steps, towards 0.12 eV/Å. Atoms tagged 0 stayed where the potentials put them, and those tagged 2 moved as one body. The undoped stacks' and crystalline oxides' values were calculated beforehand in the DFT code, with the same PAW files. A threshold shift is the vacuum step of a blank, which is the same stack with a layer of HfO₂, less this stack's.", "check_against_measurements": "This method missed its check: for six elements, differences between mean shifts were 0.32 V off, where 0.25 was allowed and predicting no change gives 0.44. That supports a large change's direction, and not its size. The other quantities are unchecked. No measured shift was compared for Lu. Measured with Sr alone, in other stacks: the most negative of five caps of unknown dose (Kirsch et al., Applied Physics Letters, 2008), whose shifts were 0.25 to 0.6 V in size (Sivasubramani et al., VLSI Symposium 2007).", "limits": "There is no silicon channel, gate metal or fixed charge, and the layer was put at the interface by hand. The potentials have no explicit long-range electrostatics. PET-MAD's energies favour large dipoles more than r²SCAN's do, so it probably exaggerates differences between layers. The slab's free faces can set its gap. The melt's height is fixed by an assumed volume for each oxide, which the added thickness mostly repeats.", "note": "This is one small glass. Its step scatters from glass to glass by 0.6 to 1.2 V, depending on the layer, so only the mean of many is a prediction. A state's shares are as the DFT code divides it among the atoms, and another division would give other shares.", "zero_of_the_shifts": "The blank only adds HfO₂ to HfO₂, which should shift nothing, yet its vacuum step lies 0.26 ± 0.05 V from that of the stack with no layer, for an unknown cause. So the zero of these shifts is unsure by about that much, and those from the blank were mostly more negative than the measured ones.", "threshold_shift_of_all_cells_V": {"mean": -1.041, "standard_error": 0.085, "cells": 128, "mean_from_the_stack_with_no_layer": -0.776}, "r2SCAN": {"vacuum_step_hafnia_less_silica_eV": -1.994, "slab_gap_eV": 3.575, "highest_filled_state_shares": {"O": 0.94, "Si": 0.03, "Hf": 0.0, "Sr": 0.01, "Lu": 0.03}, "lowest_empty_state_shares": {"O": 0.4, "Si": 0.0, "Hf": 0.59, "Sr": 0.0, "Lu": 0.0}, "threshold_shift_V": 1.044, "largest_force_left_eV_per_angstrom": 0.09, "dopants": {"Lu": {"effective_coordination_number": 5.19, "oxygen_bond_angstrom": 2.198, "share_of_its_oxygens_on_Si": 0.58, "share_of_its_oxygens_on_Hf": 0.58}, "Sr": {"effective_coordination_number": 5.03, "oxygen_bond_angstrom": 2.561, "share_of_its_oxygens_on_Si": 0.93, "share_of_its_oxygens_on_Hf": 0.22}}, "Si_O_Si_bridges": 37, "oxygens_on_one_Si": 22, "O_O_bonds": 0}, "structure_from_the_learned_potentials": {"cell_angstrom": [10.5, 10.5, 29.0], "elements": "O O O O Si O O Si O O O Si O O Si O O Si O O O O O O O O O O Si O Si O Si O O Si O Si O O O O Si O Si O O Si O O Si Si Si O O Si O O O O O Si Si O Si Si O Si Si Si O O O O O O O O O O Hf Hf Hf Hf Hf O Hf O O Hf Hf O O O O O O O O Hf O O O Hf Hf O Hf O O Hf Hf O Hf O O Hf O O O O O O Hf O O Hf Hf Hf O O Hf Hf Hf O Hf O O O O O O O O O O O O O Sr O Sr O Lu O Lu Sr O Sr Sr O Sr", "tags": "01000010101100001000110010110110011101110110101010101000111111100011011021212121222121112212122222112212122111122221211112211211211122221111122111111111111111111", "positions_angstrom": [[1.927, 1.31, 7.652], [1.645, 2.8, 16.464], [3.949, 4.829, 5.881], [0.362, 1.265, 5.531], [1.901, 1.433, 6.019], [4.692, 8.739, 5.396], [8.634, 6.147, 12.339], [2.369, 4.428, 6.01], [1.545, 4.415, 14.413], [0.579, 6.617, 7.454], [10.341, 10.449, 12.01], [6.541, 8.726, 15.202], [9.398, 4.539, 7.232], [5.057, 4.369, 8.081], [8.849, 8.543, 6.076], [2.846, 0.21, 5.504], [1.89, 8.705, 11.594], [0.757, 1.27, 8.768], [10.086, 7.746, 5.355], [2.122, 8.178, 5.876], [9.877, 4.213, 16.099], [0.224, 4.046, 11.911], [7.41, 8.107, 5.443], [7.438, 3.297, 8.457], [4.984, 3.698, 10.515], [5.612, 6.641, 6.69], [4.745, 8.204, 9.754], [0.302, 7.368, 14.954], [5.364, 5.053, 6.65], [3.291, 5.983, 11.172], [6.715, 0.298, 10.208], [6.166, 9.104, 7.515], [8.04, 3.655, 6.98], [2.5, 3.543, 10.586], [0.373, 5.098, 9.578], [8.746, 8.53, 9.274], [9.86, 1.13, 7.964], [0.589, 3.319, 15.317], [5.986, 10.069, 11.534], [1.353, 0.184, 9.829], [2.357, 2.89, 5.457], [7.969, 7.354, 10.03], [0.874, 3.826, 10.506], [6.804, 4.389, 6.169], [3.707, 4.459, 11.262], [1.598, 4.3, 7.466], [3.405, 6.424, 14.156], [5.981, 8.136, 6.207], [7.917, 9.918, 9.567], [1.528, 5.65, 5.256], [6.125, 0.101, 13.109], [9.491, 1.085, 6.376], [6.195, 4.038, 9.346], [8.904, 10.156, 5.925], [3.611, 9.394, 7.702], [0.962, 7.053, 5.937], [6.015, 9.815, 16.298], [10.215, 8.658, 9.988], [0.341, 2.517, 9.719], [7.563, 0.671, 13.504], [7.116, 5.019, 10.245], [1.179, 7.541, 16.278], [7.466, 6.332, 11.222], [8.875, 8.168, 7.65], [4.966, 9.235, 8.594], [0.256, 5.11, 7.97], [6.096, 6.757, 11.94], [3.126, 4.803, 14.21], [3.306, 9.262, 6.103], [0.706, 9.607, 10.942], [4.848, 1.07, 13.375], [8.444, 2.309, 6.156], [2.577, 6.538, 23.682], [2.231, 6.344, 16.7], [2.573, 1.289, 23.685], [2.47, 2.606, 19.378], [6.075, 8.978, 23.741], [7.674, 2.914, 17.996], [4.322, 1.328, 21.731], [7.825, 8.18, 18.095], [9.576, 5.167, 22.211], [4.325, 2.582, 23.315], [0.826, 7.83, 23.312], [4.198, 6.559, 16.14], [7.824, 7.831, 23.312], [2.631, 0.144, 20.075], [9.389, 4.206, 18.095], [9.561, 0.164, 20.125], [7.824, 1.331, 21.73], [0.825, 2.58, 23.313], [0.897, 1.386, 19.645], [2.576, 8.979, 23.744], [9.431, 5.385, 20.016], [0.827, 4.052, 21.924], [0.821, 1.33, 21.729], [2.575, 3.73, 23.742], [9.574, 6.535, 23.683], [7.822, 6.581, 21.728], [4.235, 0.203, 18.045], [2.659, 9.418, 18.208], [6.073, 6.538, 23.682], [9.575, 3.726, 23.736], [2.656, 5.473, 20.045], [2.577, 10.417, 22.216], [0.8, 6.544, 19.575], [6.075, 1.289, 23.685], [6.075, 5.167, 22.212], [7.934, 0.138, 18.159], [6.075, 2.695, 19.972], [7.788, 6.792, 19.616], [4.3, 1.587, 19.574], [7.825, 9.304, 21.925], [6.075, 10.418, 22.215], [9.576, 8.975, 23.736], [6.076, 3.729, 23.739], [7.854, 1.549, 19.568], [4.323, 6.579, 21.726], [7.035, 1.776, 10.646], [2.432, 7.921, 19.516], [9.784, 2.583, 19.304], [6.059, 5.418, 20.079], [4.325, 4.052, 21.925], [4.325, 7.829, 23.313], [5.995, 7.929, 19.803], [10.397, 2.177, 14.439], [7.825, 2.582, 23.313], [6.135, 9.398, 18.316], [6.106, 4.092, 18.52], [4.325, 9.302, 21.926], [0.742, 4.963, 18.351], [9.512, 9.298, 18.545], [4.266, 6.797, 19.575], [9.577, 10.417, 22.213], [0.829, 9.303, 21.926], [2.575, 5.167, 22.212], [7.824, 4.054, 21.924], [6.064, 0.186, 19.965], [4.599, 2.859, 17.891], [4.582, 5.518, 17.934], [0.27, 7.733, 17.688], [0.79, 10.44, 18.185], [9.575, 1.285, 23.685], [0.824, 6.578, 21.728], [5.745, 9.143, 13.826], [3.98, 4.472, 15.588], [8.127, 8.628, 15.066], [9.609, 7.908, 19.947], [5.351, 0.234, 9.238], [0.638, 6.503, 12.326], [4.363, 8.082, 17.818], [8.551, 6.285, 14.863], [7.736, 5.452, 18.01], [2.657, 4.141, 17.767], [2.15, 8.882, 16.3], [4.33, 7.742, 11.702], [4.528, 1.436, 15.793], [5.999, 7.207, 15.568], [3.939, 1.347, 11.103], [9.742, 10.27, 14.341], [3.719, 4.037, 12.871], [9.053, 2.17, 12.078]]}, "structure_after_r2SCAN": {"cell_angstrom": [10.5, 10.5, 29.0], "elements": "O O O O Si O O Si O O O Si O O Si O O Si O O O O O O O O O O Si O Si O Si O O Si O Si O O O O Si O Si O O Si O O Si Si Si O O Si O O O O O Si Si O Si Si O Si Si Si O O O O O O O O O O Hf Hf Hf Hf Hf O Hf O O Hf Hf O O O O O O O O Hf O O O Hf Hf O Hf O O Hf Hf O Hf O O Hf O O O O O O Hf O O Hf Hf Hf O O Hf Hf Hf O Hf O O O O O O O O O O O O O Sr O Sr O Lu O Lu Sr O Sr Sr O Sr", "tags": "01000010101100001000110010110110011101110110101010101000111111100011011021212121222121112212122222112212122111122221211112211211211122221111122111111111111111111", "positions_angstrom": [[1.927, 1.31, 7.652], [1.516, 2.464, 16.191], [3.949, 4.829, 5.881], [0.362, 1.265, 5.531], [1.901, 1.433, 6.019], [4.692, 8.739, 5.396], [8.584, 6.055, 12.181], [2.369, 4.428, 6.01], [1.423, 4.135, 14.24], [0.579, 6.617, 7.454], [10.32, 10.299, 11.934], [6.337, 8.494, 14.885], [9.398, 4.539, 7.232], [5.057, 4.369, 8.081], [8.849, 8.543, 6.076], [2.846, 0.21, 5.504], [1.943, 8.647, 11.488], [0.757, 1.27, 8.768], [10.086, 7.746, 5.355], [2.122, 8.178, 5.876], [9.693, 3.844, 15.769], [0.273, 3.993, 11.881], [7.41, 8.107, 5.443], [7.438, 3.297, 8.457], [4.996, 3.58, 10.437], [5.612, 6.641, 6.69], [4.727, 8.227, 9.764], [0.1, 7.092, 14.599], [5.364, 5.053, 6.65], [3.301, 5.876, 11.001], [6.762, 0.343, 10.1], [6.166, 9.104, 7.515], [8.04, 3.655, 6.98], [2.48, 3.464, 10.368], [0.346, 5.079, 9.577], [8.739, 8.546, 9.249], [9.86, 1.13, 7.964], [0.466, 3.013, 15.048], [6.053, 10.066, 11.378], [1.359, 0.165, 9.808], [2.357, 2.89, 5.457], [7.877, 7.451, 10.031], [0.868, 3.783, 10.457], [6.804, 4.389, 6.169], [3.684, 4.349, 11.077], [1.598, 4.3, 7.466], [3.18, 6.206, 13.892], [5.981, 8.136, 6.207], [7.996, 9.985, 9.484], [1.528, 5.65, 5.256], [6.063, 0.012, 12.953], [9.491, 1.085, 6.376], [6.184, 4.005, 9.299], [8.904, 10.156, 5.925], [3.611, 9.394, 7.702], [0.962, 7.053, 5.937], [5.745, 9.538, 15.98], [10.236, 8.567, 9.933], [0.273, 2.475, 9.729], [7.483, 0.526, 13.449], [7.029, 5.089, 10.119], [0.972, 7.273, 15.918], [7.383, 6.336, 11.133], [8.875, 8.168, 7.65], [4.966, 9.235, 8.594], [0.256, 5.11, 7.97], [6.04, 6.691, 11.931], [2.956, 4.575, 13.958], [3.306, 9.262, 6.103], [0.73, 9.528, 10.866], [4.758, 0.951, 13.188], [8.444, 2.309, 6.156], [2.307, 6.209, 23.279], [2.028, 6.109, 16.41], [2.303, 0.96, 23.282], [2.202, 2.309, 19.049], [5.805, 8.649, 23.337], [7.417, 2.603, 17.623], [4.052, 1.0, 21.327], [7.554, 7.873, 17.722], [9.306, 4.838, 21.807], [4.055, 2.253, 22.911], [0.556, 7.502, 22.909], [4.008, 6.326, 15.836], [7.554, 7.502, 22.909], [2.346, -0.173, 19.684], [9.128, 3.89, 17.728], [9.299, -0.154, 19.729], [7.554, 1.002, 21.326], [0.556, 2.252, 22.91], [0.632, 1.083, 19.246], [2.306, 8.65, 23.341], [9.158, 5.064, 19.624], [0.557, 3.723, 21.521], [0.551, 1.001, 21.325], [2.306, 3.401, 23.339], [9.304, 6.206, 23.279], [7.552, 6.252, 21.324], [3.938, -0.074, 17.673], [2.391, 9.126, 17.845], [5.804, 6.209, 23.279], [9.306, 3.398, 23.332], [2.403, 5.155, 19.631], [2.308, 10.088, 21.812], [0.536, 6.26, 19.174], [5.805, 0.96, 23.282], [5.805, 4.838, 21.808], [7.675, -0.164, 17.778], [5.817, 2.388, 19.598], [7.523, 6.473, 19.216], [4.028, 1.293, 19.196], [7.555, 8.975, 21.521], [5.805, 10.089, 21.812], [9.306, 8.646, 23.332], [5.806, 3.4, 23.336], [7.594, 1.239, 19.175], [4.053, 6.25, 21.322], [7.095, 1.804, 10.569], [2.169, 7.621, 19.156], [9.521, 2.271, 18.927], [5.82, 5.1, 19.698], [4.055, 3.723, 21.522], [4.055, 7.5, 22.909], [5.737, 7.619, 19.436], [10.361, 1.853, 14.151], [7.556, 2.253, 22.91], [5.876, 9.103, 17.951], [5.853, 3.777, 18.142], [4.055, 8.973, 21.522], [0.468, 4.68, 17.971], [9.244, 8.99, 18.153], [4.008, 6.514, 19.212], [9.307, 10.088, 21.81], [0.559, 8.974, 21.523], [2.306, 4.838, 21.809], [7.555, 3.725, 21.52], [5.79, -0.116, 19.582], [4.318, 2.585, 17.553], [4.364, 5.254, 17.601], [0.033, 7.46, 17.306], [0.516, 10.148, 17.781], [9.306, 0.956, 23.282], [0.554, 6.249, 21.325], [5.574, 8.997, 13.52], [3.836, 4.247, 15.312], [7.924, 8.394, 14.807], [9.347, 7.59, 19.55], [5.379, 0.264, 9.152], [0.508, 6.487, 12.082], [4.101, 7.814, 17.47], [8.334, 6.044, 14.594], [7.486, 5.148, 17.598], [2.435, 3.912, 17.482], [1.906, 8.636, 15.916], [4.231, 7.658, 11.677], [3.994, 1.253, 15.45], [5.782, 6.973, 15.211], [3.857, 1.23, 10.926], [9.61, 10.007, 14.188], [3.602, 3.834, 12.652], [9.093, 2.045, 11.988]]}, "run_times": ["melt and quench of 2 cells with the learned potential PET-MAD, 64 runs (161 atoms): 2,335 to 5,266 s each on 4 vCPUs (AMD EPYC, Intel Xeon).", "r²SCAN relaxation, 128 runs (161 atoms): 110 to 1,275 s each on 16 vCPUs (AMD EPYC, Intel Xeon).", "HSE06 single point, 4 runs (161 atoms): 382 to 676 s each on 16 vCPUs (AMD EPYC)."]}